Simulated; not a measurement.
{"formula": "ZnNiTe", "space_group": "R3m", "property": "plasma frequency and Fermi velocity", "method": {"name": "r²SCAN+rVV10", "program": "The DFT code and BoltzTraP2 26.3.1", "known_error": "In our tests on 28 metals, its plasma frequencies missed the measured ones by 13% in the median and were mostly too high, most of all in the magnets Fe and FeSn, at 1.7 and 2.6 times the measured."}, "notes": ["BoltzTraP2 interpolated the bands from 213 irreducible k-points. The sums over the Fermi surface are at 300 K, without spin–orbit coupling. The plasma frequency is Drude's, unscreened. All electrons are taken to have one mean free path λ, which isn't calculated. Correlations that make electrons heavier are left out."], "structure": {"cell": {"a": 4.042, "c": 24.47}, "sites": [["Zn", "3a", 0, 0, 0], ["Zn", "3a", 0, 0, 0.3971], ["Ni", "3a", 0, 0, 0.1026], ["Ni", "3a", 0, 0, 0.7123], ["Te", "3a", 0, 0, 0.6098], ["Te", "3a", 0, 0, 0.8143]], "relaxed_in": "r²SCAN+rVV10", "starting_structure": "a calculated one from the Alexandria database"}, "values": {"plasma_frequency_eV": 3.76, "rms_fermi_velocity_1e5_m_per_s": 4.33, "resistivity_times_mean_free_path_1e-16_ohm_m2": 15.8, "lowest_plasma_frequency_eV": 1.67, "highest_plasma_frequency_eV": 4.45, "resistivity_times_mean_free_path_along_best_axis_1e-16_ohm_m2": 11.4, "resistivity_times_mean_free_path_along_worst_axis_1e-16_ohm_m2": 67.6}, "ground_state": {"method": "r²SCAN+rVV10", "program": "dft", "energy_above_hull_meV_per_atom": 72, "magnetic_order": "none"}, "notes_on_the_results": {"notes": ["The plasma frequency is 4.45 eV in the ab plane and 1.67 along c, with a root mean square of 3.76. On their own k-mesh, these sums have 0.56 states per eV and atom at the Fermi level.", "The resistivity times λ is 11.4 × 10⁻¹⁶ Ω m² in the ab plane and 67.6 along c, with a harmonic mean of 15.8."]}, "run_times": {"this_property": ["r²SCAN+rVV10 single point with band energies (6 atoms, 400 k-points, bands at 80 k-points): 37 s on 4 vCPUs (Intel Xeon).", "r²SCAN+rVV10 single point with band energies, 2 runs (6 atoms, 400 k-points): 14 s (bands at 213 k-points) and 19 s (bands at 320 k-points) on 16 vCPUs (Intel Xeon).", "BoltzTraP2, band interpolation and Boltzmann transport, 2 runs (6 atoms, 5 bands): 4 s (80 irreducible k-points) and 4 s (213 irreducible k-points) on 4 vCPUs (Intel Xeon).", "Together these used 12 vCPU-minutes."]}}